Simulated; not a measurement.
{"formula": "Sr3MoO6", "space_group": "P2_1/c", "property": "point defect", "of": {"defect": "interstitial H"}, "method": {"name": "r²SCAN supercell at one k-point, searched from several starting structures in PBEsol, corrected for its size, and set against HSE06's band edges", "program": "VASP 6.6.1, with our DFT code for the band edges and the permittivity, and pydefect 0.10.1 for the correction", "known_error": "This sort of defect wasn't checked systematically, but donors' levels deeper than 0.1 eV were 0.4 eV from measured ones on average, and anion vacancies' 0.6 eV; formation energies were 0.5 eV off for Schottky and Frenkel pairs, nearly all in halides, and a like calculation of neutral oxygen vacancies was 0.8 eV off."}, "notes": ["Charges from +1 to −1 were calculated, in a supercell of 80 atoms whose images lie 11.6 Å apart. There, at one mean-value k-point, away from Γ, VASP relaxed eleven defect structures with PBEsol, and then, with r²SCAN, the best at each charge that the defect held. A relaxation stops, often at its first step in the second functional, once it is predicted to gain under 4 meV more in the first or 8 meV in the second, and that gain is counted. One that runs out of steps may have up to 50 meV left. The size correction (after Kumagai and Oba) uses a static permittivity of 21 to 29 by axis.", "Only its likeliest places were calculated, so a lower one may have been missed. Only the nearest neighbours are listed, so longer bonds may be left out.", "The remaining notes are on the crystal's structure and ground state.", "The gap in r²SCAN is typically 20 to 30% too narrow, by our tests."], "caution": "Some of these results are doubtful; see the notes after them.", "values": {"stable_charges": null, "transition_levels": null, "formation_energy_with_fermi_level_at_valence_band_top_eV": null, "formation_energy_with_fermi_level_in_mid_gap_eV": null}, "structure": {"cell": {"a": 5.809, "b": 6.07, "c": 10.154, "beta": 124.84}, "sites": [["Sr", "2a", 0, 0, 0], ["Sr", "4e", 0.2598, 0.0532, 0.7453], ["Mo", "2d", 0.5, 0, 0.5], ["O", "4e", 0.1805, 0.0465, 0.2828], ["O", "4e", 0.2752, 0.6727, 0.0449], ["O", "4e", 0.3989, 0.2369, 0.0646]], "relaxed_in": "r²SCAN", "starting_structure": "a calculated one from the Alexandria database"}, "ground_state": {"method": "r²SCAN", "program": "our DFT code", "energy_above_hull_meV_per_atom": 13, "magnetic_order": "none"}, "notes_on_the_results": {"notes": ["The band edges are HSE06's, by our DFT code, 3.7 eV apart. Aligned by the mean electrostatic potential, HSE06's valence-band top lies 0.73 eV below r²SCAN's, and its conduction-band bottom 0.26 eV above r²SCAN's, whose gap is 2.70 eV with the supercell's settings. Unless it is said below, a deep level stays put while those edges move, so its depth changes by that edge's shift.", "The defect's levels aren't settled, since at a charge of +1 the whole cell rearranged. Started from the same rearrangement, the perfect supercell gains nothing that matters in PBEsol, so the rearrangement is the defect's own, and reaches too far for this cell.", "The study goes on without counting those runs of the defect, so none of the numbers below is settled. That leaves no calculated state at a charge of +1, though one there may be stable. It may lie far lower, so any formation energy below may be far too high, and any charge beyond those that were calculated is a guess. As the Fermi level rises through the gap, the defect's charge goes from 0 to −1. (0/−1) isn't settled: at a charge of 0, not every starting structure settled in the search for a distortion that traps its hole. It isn't known whether the defect can turn positive.", "At a charge of −1, it has 1 Mo at 1.73 Å, 2 O at 2.03 to 2.08 Å and 2 Sr at 2.42 to 2.48 Å.", "Formation energy, not settled: 4.17 eV with the Fermi level in mid-gap (5.92 eV or less at the valence-band top and 2.32 eV at the conduction-band bottom), under the conditions of growth that favour the defect most, with a chemical potential, counted from the element at 0 K, of −0.71 eV for H, in equilibrium with H₂ gas at 1000 K and 1 bar. Steam and other gaseous compounds are counted only as solids at 0 K, so in a crystal that hydrogen reduces easily the true energy is higher.", "These further numbers aren't settled. A state at a charge of +1 isn't counted, since the whole cell rearranged. If it is counted, then by r²SCAN's own states, at +1 and −1, the charge is +1 throughout the gap. The formation energy in mid-gap is then −0.79 eV, under the conditions of growth that favour the defect most. From H₂ gas at 1000 K and 1 bar, the state at a charge of +1 in which the whole cell rearranged costs −2.63 eV with the Fermi level at the valence-band top. At a charge of 0 the search for a trapped hole found one that is bound by 2.46 eV, but its level reached the gap's other edge, where this method can't follow it. The distortion that traps the hole costs 0.95 eV, so that its light would peak at 0.29 eV. With a calculated band mass of 5.7 free-electron masses, a hydrogen-like model would bind the hole at a charge of 0 by roughly 0.13 eV, though it doesn't hold for so tight an orbit.", "The remaining notes are on the crystal's structure and ground state.", "The crystal lies 13 meV per atom above another structure of this formula, one built by analogy with a form of Sr₃WO₆, in space group P1."]}, "run_times": {"this_property": ["Our DFT code, r²SCAN single point (20 atoms, 36 k-points): 10 s on 4 vCPUs (AMD EPYC).", "Our DFT code, HSE06 single point with band energies (20 atoms, 36 k-points, bands at 5 k-points): 2.2 min on 16 vCPUs (AMD EPYC).", "Our DFT code, r²SCAN single point with band energies (20 atoms, 64 k-points, bands at 4 k-points): 16 s on 4 vCPUs (AMD EPYC).", "Our DFT code, r²SCAN DFPT Γ-point phonons, permittivity and Born charges with their ground state (20 atoms, 60 k-points, further k-points of its own for the field's response): 72 s on 16 vCPUs (AMD EPYC).", "pydefect, finite-size charge corrections, 19 runs: 2 to 4 s each on 4 vCPUs (AMD EPYC), summing to 50 s.", "Its runs, timed or not, include those on the perfect crystal, and any on an element, but not those behind its hull of competing phases."]}}